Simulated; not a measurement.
{"formula": "Mn3PaO6", "space_group": "P1", "property": "orbital make-up of the electronic states", "method": {"name": "r²SCAN+U (U = 1.7 eV on Mn), with Löwdin's projections of the states", "program": "our DFT code", "known_error": "In our tests on eleven compounds of Cr to Ni, VASP's U, which acts on other orbitals than our DFT code's, gave the d states 1 to 9 points more of the valence edge, in one made the lowest empty state another band's, and moved the d states' centre up by up to 0.4 eV and the anion's p down by up to 0.6 in the five where those were compared, while another choice of orbitals often changes a share by 10 to 60% of itself."}, "notes": ["Our DFT code projects the states on free atoms' orbitals, made orthogonal by Löwdin's method, and our own script averages over energy, so counts and shares are approximate.", "A shell's centre is the mean energy of the middle 80% of its filled states, over all its element's atoms, and its marks are the means around their 10% and 90% points. Its count includes its share of the bonds, so a formally empty shell has one too.", "What a shell has below the lowest energy that is counted, as in the 2s bands of N, O and F, is left out, so its count can be short.", "Energies are from the valence-band top, and states are counted down to −12 eV. A shell may have gaps between its marks, so its centre is a mean and needn't be a level. Weight in a distant band can pull a mark far out, and the centre too.", "The U lowers the filled states of the shell that it acts on and raises the empty ones, so these figures depend on its size.", "In reality the 5f states of Pa are much changed by spin–orbit coupling and by correlation, which are left out, so their figures are only a rough guide.", "The shares of the highest filled and the lowest empty state are means over any states that are degenerate with them. Those within 0.3 eV can differ, since a flatter band nearby can outweigh that state.", "The rest of the states lies in shells that aren't named, such as most elements' outer s, or in no orbital, as between the atoms. Most metals' empty p shells aren't projected on, so their neighbours' counts and shares take in part of that weight.", "The d shell of Pa is wide enough to take in part of the neighbours' states, so its weight in the filled states can be too high.", "The remaining notes are on the crystal's structure and ground state.", "Few compounds of Pa have been made, so a missing competing phase is likelier than usual.", "In our tests on oxides of divalent Mn or Ni, the gap in r²SCAN with a U was mostly too narrow, by up to 1.8 eV.", "r²SCAN+U can choose the wrong magnetic order, or give one to a crystal that really has none.", "With a U, an order of the d orbitals can distort a crystal far more than it really does."], "caution": "The crystal's structure or ground state is in some doubt; see the notes after the results.", "structure": {"cell": {"a": 5.359, "b": 5.46, "c": 5.684, "alpha": 61.67, "beta": 89.15, "gamma": 61.54}, "sites": [["Mn", "1a", 0, 0, 0], ["Mn", "1a", 0.211, 0.5667, 0.631], ["Mn", "1a", 0.4804, 0.0182, 0.4623], ["Pa", "1a", 0.6997, 0.5906, 0.1043], ["O", "1a", 0.1046, 0.1003, 0.2606], ["O", "1a", 0.2781, 0.0831, 0.8042], ["O", "1a", 0.405, 0.4776, 0.3124], ["O", "1a", 0.6069, 0.5055, 0.7917], ["O", "1a", 0.801, 0.8267, 0.2762], ["O", "1a", 0.9073, 0.8194, 0.8115]], "relaxed_in": "r²SCAN+U (U = 1.7 eV on Mn)", "starting_structure": "a calculated one from the Alexandria database"}, "values": {"filled_shells": {"Mn 3d": {"electrons_per_atom": 5.1, "centre_eV": -2.92, "lower_mark_eV": -5.3, "upper_mark_eV": -0.6}, "Pa 6d": {"electrons_per_atom": 1.6, "centre_eV": -4.62, "lower_mark_eV": -5.9, "upper_mark_eV": -2.1}, "Pa 5f": {"electrons_per_atom": 1.5, "centre_eV": -2.85, "lower_mark_eV": -4.9, "upper_mark_eV": -0.9}, "O 2p": {"electrons_per_atom": 4.9, "centre_eV": -3.5, "lower_mark_eV": -5.5, "upper_mark_eV": -1.3}}, "shares_within_0.3_eV_of_the_valence_band_top_percent": {"Mn 3d": 47, "O 2p": 44, "Pa 5f": 4, "Pa 6d": 1, "the rest": 4}, "shares_within_0.3_eV_of_the_conduction_band_bottom_percent": {"Mn 3d": 49, "O 2p": 37, "Pa 5f": 7, "Pa 6d": 2, "the rest": 5}, "shares_of_the_highest_filled_state_percent": {"O 2p": 47, "Mn 3d": 45, "Pa 5f": 4, "Pa 6d": 1, "the rest": 3}, "shares_of_the_lowest_empty_state_percent": {"Mn 3d": 51, "O 2p": 36, "Pa 5f": 6, "Pa 6d": 1, "the rest": 5}}, "ground_state": {"method": "r²SCAN+U", "program": "our DFT code", "energy_above_hull_meV_per_atom": 86, "magnetic_order": "antiferromagnetic"}, "notes_on_the_results": {"notes": ["The remaining notes are on the crystal's structure and ground state.", "The crystal's relaxation began in space group R3 with 10 atoms in the primitive cell, and didn't keep that symmetry.", "Against the structure on which the magnetic orders were first compared, the lowest one's relaxation strains the crystal by up to 3.7% and shifts atoms by up to 0.16 Å.", "The electrons with a U may settle in several states, and this is the lowest that a search found in this cell."]}, "run_times": {"this_property": ["Our DFT code, r²SCAN+U single point with density of states (20 atoms, 75 k-points, 770-point k-mesh for the density of states, spin-polarised): 3.5 min on 16 vCPUs (AMD EPYC)."]}}